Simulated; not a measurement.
{"material": "amorphous SiO₂/largely crystalline HfO₂ with an oxide layer of 75% Lu and 25% Sc", "family": "dipole layers between amorphous silica and largely crystalline hafnia", "design": {"dopant": "Sc", "codopant": "Lu", "share": 75}, "added_cations_1e14_per_cm2": {"Lu": 5.44, "Sc": 1.81}, "method": "Learned potentials made this structure. NEP89 quenched the two films, and PET-MAD relaxed them, and then, with every mass set to 25 u, melted the middle of the stack at 5000 K, held it at 3200 K for 4.5 ps, cooled it to 1400 K in 9 ps and then to 100 K, and relaxed it. r²SCAN at 500 eV (PAW, Γ point, dipole correction) then relaxed it for up to 12 steps, towards 0.12 eV/Å. Atoms tagged 0 stayed where the potentials put them, and those tagged 2 moved as one body. The undoped stacks' and crystalline oxides' values were calculated beforehand in the DFT code, with the same PAW files. A threshold shift is the vacuum step of a blank, which is the same stack with a layer of HfO₂, less this stack's.", "check_against_measurements": "This method missed its check: for six elements, differences between mean shifts were 0.32 V off, where 0.25 was allowed and predicting no change gives 0.44. That supports a large change's direction, and not its size. The other quantities are unchecked. No measured shift was compared for Lu. Measured with Sc alone, in other stacks: −0.05 V for a whole film of its oxide, with fixed charge taken out (Adachi et al., ECS Transactions 11(4), 157, 2007).", "limits": "There is no silicon channel, gate metal or fixed charge, and the layer was put at the interface by hand. The potentials have no explicit long-range electrostatics. PET-MAD's energies favour large dipoles more than r²SCAN's do, so it probably exaggerates differences between layers. The slab's free faces can set its gap. The melt's height is fixed by an assumed volume for each oxide, which the added thickness mostly repeats.", "note": "This is one small glass. Its step scatters from glass to glass by 0.6 to 1.2 V, depending on the layer, so only the mean of many is a prediction. A state's shares are as the DFT code divides it among the atoms, and another division would give other shares.", "zero_of_the_shifts": "The blank only adds HfO₂ to HfO₂, which should shift nothing, yet its vacuum step lies 0.26 ± 0.05 V from that of the stack with no layer, for an unknown cause. So the zero of these shifts is unsure by about that much, and those from the blank were mostly more negative than the measured ones. This layer's mean shift is negative from the blank and positive from the stack with no layer, so the calculation doesn't show which way it moves a threshold.", "threshold_shift_of_all_cells_V": {"mean": -0.256, "standard_error": 0.078, "cells": 124, "mean_from_the_stack_with_no_layer": 0.012}, "r2SCAN": {"vacuum_step_hafnia_less_silica_eV": -1.892, "slab_gap_eV": 4.083, "highest_filled_state_shares": {"O": 0.93, "Si": 0.03, "Hf": 0.0, "Lu": 0.04, "Sc": 0.0}, "lowest_empty_state_shares": {"O": 0.39, "Si": 0.0, "Hf": 0.61, "Lu": 0.0, "Sc": 0.0}, "threshold_shift_V": 0.392, "largest_force_left_eV_per_angstrom": 0.249, "dopants": {"Lu": {"effective_coordination_number": 5.41, "oxygen_bond_angstrom": 2.235, "share_of_its_oxygens_on_Si": 0.55, "share_of_its_oxygens_on_Hf": 0.41}, "Sc": {"effective_coordination_number": 5.07, "oxygen_bond_angstrom": 2.056, "share_of_its_oxygens_on_Si": 0.36, "share_of_its_oxygens_on_Hf": 0.64}}, "Si_O_Si_bridges": 40, "oxygens_on_one_Si": 16, "O_O_bonds": 0}, "structure_from_the_learned_potentials": {"cell_angstrom": [10.5, 10.5, 29.0], "elements": "O Si O O O O Si O O O Si O O O Si O O Si O Si O Si O O O Si O Si Si O Si Si O O O O Si O O O O O Si O O O O O Si Si Si Si O O O O O O O O Si O O Si Si Si O O Si O Si O O Hf O Hf Hf Hf Hf O Hf O Hf Hf O O Hf O Hf O Hf O Hf O O Hf O O O Hf O Hf O O O O O O O O O O Hf O O O O O O O O O O O Hf Hf Hf O Hf O O Hf O O O O Hf O Hf O Hf O O O O Lu Lu O Lu O O O O Lu O O Sc O O O Lu Lu O Sc", "tags": "01010000100110100100010101110100001000111101111011010101101111101001001111221122122112121211222211111221222112212122211112221221111212111222212111111111111111111111", "positions_angstrom": [[2.121, 7.28, 5.216], [6.545, 9.236, 9.854], [10.264, 1.556, 7.951], [1.788, 1.095, 14.699], [2.691, 8.242, 7.705], [8.355, 8.876, 6.771], [4.831, 10.38, 6.1], [0.05, 10.174, 5.99], [7.225, 4.46, 10.138], [6.27, 8.581, 8.338], [0.687, 0.964, 6.727], [2.436, 6.868, 12.269], [1.079, 2.676, 10.151], [10.127, 7.461, 5.587], [1.81, 7.939, 11.202], [0.096, 8.623, 8.003], [5.405, 4.219, 6.366], [5.635, 4.858, 10.096], [1.073, 3.748, 7.556], [0.381, 2.865, 8.71], [3.674, 9.359, 5.521], [8.85, 4.703, 10.326], [3.021, 3.514, 5.693], [7.854, 10.199, 10.109], [0.8, 4.905, 5.232], [2.928, 5.092, 15.354], [1.458, 4.807, 16.061], [8.274, 2.863, 15.777], [0.868, 6.426, 5.8], [7.065, 1.172, 12.175], [1.425, 3.586, 5.98], [3.498, 0.993, 8.322], [4.831, 1.484, 5.626], [4.603, 10.494, 7.692], [3.526, 0.666, 12.246], [6.742, 6.724, 6.609], [9.913, 8.779, 6.541], [4.023, 2.496, 7.924], [3.142, 0.884, 9.848], [1.432, 7.193, 9.84], [9.663, 1.315, 11.305], [9.146, 6.246, 10.651], [6.857, 8.356, 6.852], [5.349, 6.027, 11.221], [7.498, 2.265, 14.488], [9.591, 3.872, 9.101], [6.768, 8.141, 11.057], [1.055, 6.288, 7.418], [3.266, 7.55, 13.467], [6.054, 7.115, 12.161], [1.317, 7.613, 8.308], [8.346, 0.383, 11.55], [0.813, 2.128, 5.578], [0.593, 8.684, 11.907], [2.126, 0.716, 7.47], [3.038, 8.936, 10.885], [9.502, 3.882, 11.624], [6.137, 9.443, 5.856], [4.637, 3.704, 10.63], [2.682, 8.993, 14.016], [3.785, 10.345, 10.903], [7.265, 6.796, 13.123], [5.986, 10.486, 14.392], [5.452, 5.758, 6.979], [6.44, 1.399, 13.67], [3.242, 7.932, 6.188], [4.287, 6.706, 6.372], [1.142, 2.712, 12.654], [4.372, 2.923, 6.381], [5.309, 5.519, 8.586], [0.052, 2.665, 11.471], [4.829, 7.751, 13.106], [4.691, 2.086, 19.075], [7.957, 5.741, 17.41], [2.568, 3.247, 21.763], [4.318, 4.661, 22.249], [4.363, 5.798, 18.212], [9.401, 3.131, 19.658], [4.318, 9.908, 22.262], [6.072, 5.773, 21.968], [6.013, 8.379, 19.536], [9.567, 3.243, 21.767], [0.818, 4.659, 22.249], [2.41, 8.013, 19.744], [6.211, 4.879, 18.225], [2.568, 0.521, 21.966], [9.445, 8.091, 19.72], [4.317, 8.534, 23.734], [8.08, 0.474, 18.252], [7.814, 3.286, 23.721], [4.113, 0.272, 18.369], [6.134, 10.071, 18.162], [9.569, 1.992, 23.351], [2.567, 8.495, 21.779], [4.314, 3.289, 23.72], [0.819, 9.907, 22.262], [8.102, 9.994, 16.322], [4.208, 5.152, 16.306], [9.938, 8.104, 14.339], [0.865, 5.423, 18.121], [5.279, 7.637, 17.671], [7.82, 4.659, 22.252], [0.818, 6.093, 23.78], [0.693, 6.853, 19.754], [4.318, 0.85, 23.779], [6.065, 3.249, 21.765], [6.066, 8.496, 21.779], [0.809, 9.508, 20.137], [7.882, 4.431, 20.208], [0.819, 0.849, 23.78], [0.821, 3.288, 23.719], [5.271, 10.086, 10.365], [2.568, 7.24, 23.358], [4.389, 4.41, 20.137], [7.824, 6.093, 23.782], [9.568, 0.516, 21.971], [6.07, 0.521, 21.968], [0.839, 3.996, 19.976], [7.956, 4.45, 15.951], [8.875, 9.811, 12.636], [2.442, 6.888, 17.851], [9.569, 5.771, 21.964], [9.566, 8.492, 21.777], [4.318, 6.094, 23.778], [6.198, 3.382, 19.648], [7.817, 9.906, 22.264], [6.068, 1.997, 23.349], [2.317, 1.408, 18.62], [2.796, 3.073, 19.654], [2.689, 4.444, 18.306], [0.749, 9.482, 16.231], [2.569, 1.998, 23.348], [4.363, 9.739, 20.09], [2.567, 5.773, 21.964], [7.715, 7.152, 19.216], [4.261, 7.124, 19.894], [9.393, 8.424, 16.22], [7.818, 0.848, 23.784], [9.57, 7.239, 23.358], [0.818, 8.534, 23.734], [6.07, 7.242, 23.36], [9.907, 6.832, 17.438], [7.813, 8.533, 23.735], [2.928, 4.056, 14.106], [9.937, 1.425, 18.72], [8.998, 7.642, 12.275], [0.501, 9.857, 13.761], [9.548, 9.376, 18.215], [6.224, 9.071, 16.104], [9.847, 2.613, 15.483], [7.722, 2.098, 17.11], [4.105, 10.066, 16.371], [7.612, 1.93, 19.696], [3.536, 2.95, 12.22], [7.621, 7.355, 16.24], [7.826, 9.58, 20.119], [1.08, 2.935, 14.705], [9.542, 4.457, 18.148], [2.942, 6.699, 14.827], [2.553, 9.379, 18.274], [2.578, 8.451, 16.336], [3.79, 0.459, 14.375], [5.007, 2.201, 13.614], [0.805, 0.022, 18.298]]}, "structure_after_r2SCAN": {"cell_angstrom": [10.5, 10.5, 29.0], "elements": "O Si O O O O Si O O O Si O O O Si O O Si O Si O Si O O O Si O Si Si O Si Si O O O O Si O O O O O Si O O O O O Si Si Si Si O O O O O O O O Si O O Si Si Si O O Si O Si O O Hf O Hf Hf Hf Hf O Hf O Hf Hf O O Hf O Hf O Hf O Hf O O Hf O O O Hf O Hf O O O O O O O O O O Hf O O O O O O O O O O O Hf Hf Hf O Hf O O Hf O O O O Hf O Hf O Hf O O O O Lu Lu O Lu O O O O Lu O O Sc O O O Lu Lu O Sc", "tags": "01010000100110100100010101110100001000111101111011010101101111101001001111221122122112121211222211111221222112212122211112221221111212111222212111111111111111111111", "positions_angstrom": [[2.121, 7.28, 5.216], [6.636, 9.085, 9.847], [10.264, 1.556, 7.951], [2.242, 0.663, 14.725], [2.691, 8.242, 7.705], [8.355, 8.876, 6.771], [4.831, 10.38, 6.1], [0.05, 10.174, 5.99], [7.255, 4.199, 10.034], [6.27, 8.581, 8.338], [0.687, 0.964, 6.727], [2.569, 6.592, 12.009], [1.17, 2.628, 10.101], [10.127, 7.461, 5.587], [1.936, 7.789, 11.085], [0.096, 8.623, 8.003], [5.405, 4.219, 6.366], [5.698, 4.707, 10.048], [1.073, 3.748, 7.556], [0.381, 2.865, 8.71], [3.674, 9.359, 5.521], [8.839, 4.422, 10.417], [3.021, 3.514, 5.693], [8.031, 9.895, 10.015], [0.8, 4.905, 5.232], [3.263, 4.478, 15.019], [1.865, 4.113, 15.836], [8.682, 2.033, 15.594], [0.868, 6.426, 5.8], [7.372, 0.96, 12.0], [1.425, 3.586, 5.98], [3.498, 0.993, 8.322], [4.831, 1.484, 5.626], [4.603, 10.494, 7.692], [3.474, 0.127, 12.205], [6.742, 6.724, 6.609], [9.913, 8.779, 6.541], [4.023, 2.496, 7.924], [3.287, 0.814, 9.89], [1.291, 7.096, 9.808], [9.88, 0.97, 10.97], [9.101, 5.922, 10.901], [6.857, 8.356, 6.852], [5.646, 5.719, 11.361], [7.583, 1.731, 14.479], [9.624, 3.834, 9.116], [6.815, 7.927, 10.977], [1.055, 6.288, 7.418], [3.365, 7.129, 13.278], [6.212, 6.983, 12.158], [1.317, 7.613, 8.308], [8.598, 0.09, 11.401], [0.813, 2.128, 5.578], [0.872, 8.614, 11.912], [2.126, 0.716, 7.47], [3.187, 8.646, 10.516], [9.513, 3.464, 11.618], [6.137, 9.443, 5.856], [4.671, 3.554, 10.508], [2.803, 8.496, 13.961], [3.865, 10.061, 10.778], [7.333, 7.005, 13.314], [6.325, 9.944, 14.076], [5.452, 5.758, 6.979], [6.672, 0.927, 13.462], [3.242, 7.932, 6.188], [4.287, 6.706, 6.372], [1.202, 2.132, 12.579], [4.372, 2.923, 6.381], [5.309, 5.519, 8.586], [0.148, 2.327, 11.384], [4.899, 7.539, 12.998], [5.288, 1.197, 18.663], [8.559, 4.897, 17.206], [3.163, 2.236, 21.47], [4.913, 3.651, 21.956], [4.954, 4.957, 17.802], [9.987, 2.236, 19.366], [4.913, 8.898, 21.969], [6.667, 4.763, 21.675], [6.601, 7.453, 19.211], [10.162, 2.233, 21.474], [1.413, 3.648, 21.956], [3.043, 7.109, 19.455], [6.763, 3.991, 17.856], [3.163, -0.489, 21.673], [10.06, 7.16, 19.414], [4.912, 7.524, 23.441], [8.574, -0.401, 18.052], [8.409, 2.275, 23.428], [4.712, -0.643, 18.088], [6.687, 9.158, 17.886], [10.164, 0.982, 23.058], [3.162, 7.485, 21.486], [4.909, 2.279, 23.426], [1.414, 8.896, 21.969], [8.588, 9.197, 16.035], [4.615, 4.465, 15.858], [10.337, 7.628, 14.168], [1.464, 4.581, 17.951], [5.862, 6.76, 17.314], [8.415, 3.648, 21.959], [1.412, 5.083, 23.486], [1.338, 5.927, 19.572], [4.914, -0.16, 23.486], [6.66, 2.238, 21.472], [6.66, 7.486, 21.486], [1.359, 8.555, 19.854], [8.448, 3.508, 19.883], [1.414, -0.162, 23.488], [1.416, 2.277, 23.426], [5.415, 9.982, 10.411], [3.163, 6.23, 23.065], [5.016, 3.432, 19.856], [8.418, 5.082, 23.489], [10.163, -0.495, 21.678], [6.665, -0.489, 21.675], [1.446, 3.074, 19.705], [8.721, 3.648, 15.714], [9.099, 9.588, 12.562], [2.991, 6.061, 17.566], [10.164, 4.761, 21.671], [10.161, 7.482, 21.484], [4.913, 5.084, 23.485], [6.793, 2.448, 19.284], [8.412, 8.896, 21.971], [6.663, 0.986, 23.056], [2.895, 0.52, 18.405], [3.408, 2.186, 19.346], [3.287, 3.579, 17.996], [1.217, 8.832, 16.124], [3.164, 0.987, 23.055], [4.933, 8.769, 19.805], [3.162, 4.763, 21.67], [8.285, 6.223, 18.981], [4.867, 6.163, 19.547], [9.893, 7.658, 16.085], [8.413, -0.163, 23.491], [10.165, 6.229, 23.065], [1.413, 7.524, 23.441], [6.665, 6.232, 23.067], [10.482, 6.082, 17.363], [8.408, 7.523, 23.442], [3.128, 3.528, 13.738], [10.477, 0.589, 18.369], [9.243, 7.453, 12.328], [0.742, 9.63, 13.859], [10.036, 8.57, 18.01], [6.765, 8.205, 15.544], [10.128, 1.477, 15.09], [8.19, 1.382, 17.024], [4.639, 9.208, 16.083], [8.203, 0.984, 19.526], [3.688, 2.44, 11.97], [8.227, 6.506, 16.037], [8.373, 8.643, 19.845], [1.341, 2.362, 14.584], [10.163, 3.624, 17.912], [3.187, 6.089, 14.527], [3.115, 8.536, 18.048], [3.022, 7.727, 16.113], [4.132, -0.147, 14.216], [5.201, 1.632, 13.346], [1.353, -0.808, 18.081]]}, "run_times": ["melt and quench of 2 cells with the learned potential PET-MAD, 64 runs (164 atoms): 2,024 to 5,140 s each on 4 vCPUs (AMD EPYC, Intel Xeon).", "r²SCAN relaxation, 128 runs (164 atoms): 130 to 1,020 s each on 16 vCPUs (AMD EPYC, Intel Xeon).", "HSE06 single point, 4 runs (164 atoms): 425 to 596 s each on 16 vCPUs (AMD EPYC)."]}